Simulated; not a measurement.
{"formula": "ScNiB4", "space_group": "Pbam", "property": "relaxed structure and formation energy", "method": {"name": "r²SCAN", "program": "dft", "known_error": "On alloys and other crystals with few anions or none in our tests, it missed measured formation enthalpies by 0.05 eV per atom and volumes by 1.5% on average."}, "notes": ["A learned potential took the relaxation's first steps, and DFT finished it. No distortion of lower symmetry was looked for, except any that an order of spins or orbitals brings, so the crystal may be unstable against one.", "The hull is built from a list of measured and predicted phases of these elements, in the same method. Most of those were relaxed by a learned potential and then loosely by DFT, which in a few left the potential's cell as it was.", "In our tests the cohesive energies of 22 transition metals missed by 0.4 eV per atom on average, and a compound carries its elements' errors in proportion.", "The states at the Fermi level are averaged over about 0.1 eV.", "A label such as B1 counts that element's sites, in the structure's order."], "values": {"formation_energy_eV_per_atom": -0.605, "energy_above_hull_meV_per_atom": 0, "cohesive_energy_eV_per_atom": 6.18, "band_gap_eV": 0.0, "states_at_fermi_level_per_eV_per_atom": 0.3, "unenhanced_sommerfeld_coefficient_mJ_per_K2_per_mol_of_atoms": 0.7, "density_g_per_cm3": 4.66, "volume_Å3_per_atom": 8.72, "magnetic_order": "none", "dimensions_of_bonding": 3, "is_polar": false, "nearest_neighbours_Å": {"B–B": 1.71, "Ni–B": 2.15, "Sc–B": 2.47}, "neighbours": {"Sc": "14 B at 2.47 to 2.64 Å, 4 Ni (2 at 2.93 and 2 at 3.01 Å) and 5 Sc (2 at 3.24, 2 at 3.65 and 1 at 3.67 Å)", "Ni": "10 B at 2.15 to 2.23 Å, 1 Ni at 2.52 Å and 4 Sc (2 at 2.93 and 2 at 3.01 Å)", "B1": "3 B (1 at 1.71, 1 at 1.73 and 1 at 1.79 Å), 2 Ni at 2.19 Å and 4 Sc (2 at 2.53 and 2 at 2.64 Å)", "B2": "3 B (2 at 1.71 and 1 at 1.73 Å), 4 Ni (2 at 2.22 and 2 at 2.23 Å) and 2 Sc at 2.47 Å", "B3": "3 B (2 at 1.71 and 1 at 1.78 Å), 2 Ni at 2.19 Å and 4 Sc (2 at 2.58 and 2 at 2.61 Å)", "B4": "3 B (1 at 1.73, 1 at 1.78 and 1 at 1.79 Å), 2 Ni at 2.15 Å and 4 Sc (2 at 2.57 and 2 at 2.61 Å)"}, "lowest_mixture_of_other_formulas": [{"formula": "Sc2NiB6", "space_group": "Pbam", "share_of_atoms": 0.75, "formation_energy_eV_per_atom": -0.713, "structure_is_from": "OQMD"}, {"formula": "Ni4B3", "space_group": "Pnma", "share_of_atoms": 0.146, "formation_energy_eV_per_atom": -0.283, "structure_is_from": "the Materials Project"}, {"formula": "B", "share_of_atoms": 0.104}], "energy_above_that_mixture_meV_per_atom": -29}, "measured": ["Measured: volume 8.84 Å³/atom (diffraction)."], "structure": {"cell": {"a": 5.776, "b": 11.199, "c": 3.236}, "sites": [["Sc", "4g", 0.127, 0.1504, 0], ["Ni", "4g", 0.1346, 0.4116, 0], ["B", "4h", 0.0211, 0.6937, 0.5], ["B", "4h", 0.1159, 0.5488, 0.5], ["B", "4h", 0.1343, 0.9675, 0.5], ["B", "4h", 0.211, 0.8136, 0.5]], "relaxed_in": "r²SCAN", "before_relaxation": {"source": "a calculated one from the Materials Project", "space_group": "Pbam", "cell": {"a": 5.78, "b": 11.207, "c": 3.243}, "sites": [["Sc", "4g", 0.127, 0.1504, 0], ["Ni", "4g", 0.1345, 0.4116, 0], ["B", "4h", 0.0208, 0.6937, 0.5], ["B", "4h", 0.1158, 0.5488, 0.5], ["B", "4h", 0.1343, 0.9676, 0.5], ["B", "4h", 0.2112, 0.8135, 0.5]]}}, "notes_on_the_results": {"notes": ["The formation energy is relative to hcp Sc (ferromagnetic in r²SCAN, unlike the real metal; the moments lower it by about 40 meV per atom), ferromagnetic fcc Ni and α-rhombohedral B.", "Learned potentials relaxed some other structures of this formula and put them higher, and DFT didn't calculate them. The nearest is in space group I4/mmm, and is estimated to lie about 65 meV per atom higher.", "The relaxed crystal is itself among the listed phases, one from the Materials Project, and the Materials Project or the COD lists a sample in its space group.", "No lower state came from starting with parallel or opposed spins."]}, "run_times": {"relaxation_and_ground_state": ["The learned potential PET-OMat, first guess at the structure, which DFT may not use (24 atoms): 8 s on 4 vCPUs (Intel Xeon).", "r²SCAN single point, 2 runs (24 atoms): 14 s (144 k-points, light settings) and 35 s (40 k-points, spin-polarised) on 4 vCPUs (AMD EPYC).", "r²SCAN single point, 9 runs: from 7 s (24 atoms, 396 k-points) to 73 s (48 atoms, 72 k-points, spin-polarised, light settings) on 16 vCPUs, summing to 5.5 min.", "r²SCAN relaxation (24 atoms, 180 k-points, 5 steps): 25 s on 16 vCPUs (AMD EPYC).", "r²SCAN single point with band energies (24 atoms, 216 k-points, bands at 203 k-points): 21 s on 16 vCPUs (AMD EPYC).", "Together these used 1.7 vCPU-hours."]}}